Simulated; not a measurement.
{"formula": "VRu4Si3", "space_group": "P4/mmm", "property": "electric field gradients and quadrupole couplings", "method": {"name": "r²SCAN", "program": "dft", "known_error": "In our tests on 74 crystals, none a known magnet or with a U, 83 quadrupole couplings lay typically 10% from the measured ones, but small ones can be far off, and in four salts with nearly degenerate d orbitals Fe's Mössbauer splittings were mostly 1.6 to 3 times too large."}, "notes": ["The gradients are for atoms at rest. Vzz is the tensor's principal value of largest size. A coupling is the size of eQVzz/h, for the isotope's tabulated quadrupole moment Q (Stone, IAEA, INDC(NDS)-0833, 2021). A site's number counts its element's sites in the structure's order.", "The gradients are those of the magnetic state, whose order, uneven filling of the orbitals or slight distortion can give a site a gradient or an asymmetry that the structure's symmetry forbids. Where it makes a site's atoms differ, the largest is given. An NQR line leaves out the hyperfine field of that order, which would split it.", "The remaining notes are on the crystal's structure and ground state.", "r²SCAN can give a metal moments that are too large, or that the real one lacks, and can choose the wrong order."], "caution": "Some of these results are doubtful; see the notes after them.", "values": {"sites": {"V": {"Vzz_1e21_V_per_m2": -6.98, "asymmetry": 0.0, "Vzz_axis": "along c", "isotope": "51V", "quadrupole_coupling_size_MHz": 8.78, "highest_NQR_line_MHz": 1.88}, "Ru": {"Vzz_1e21_V_per_m2": 0.29, "asymmetry": 0.62, "isotope": "101Ru", "quadrupole_coupling_size_MHz": 3.24, "highest_NQR_line_MHz": 0.914}, "Si1": {"Vzz_1e21_V_per_m2": -2.3, "asymmetry": 0.0}, "Si2": {"Vzz_1e21_V_per_m2": 2.14, "asymmetry": 0.0}, "Si3": {"Vzz_1e21_V_per_m2": -0.07, "asymmetry": 0.0}}}, "structure": {"cell": {"a": 4.142, "c": 5.863}, "sites": [["V", "1a", 0, 0, 0], ["Ru", "4i", 0, 0.5, 0.2579], ["Si", "1b", 0, 0, 0.5], ["Si", "1c", 0.5, 0.5, 0], ["Si", "1d", 0.5, 0.5, 0.5]], "relaxed_in": "r²SCAN", "starting_structure": "a calculated one from the Alexandria database"}, "ground_state": {"method": "r²SCAN", "program": "dft", "energy_above_hull_meV_per_atom": 11, "magnetic_order": "antiferromagnetic"}, "notes_on_the_results": {"notes": ["By Löwdin's projections, V's d orbitals hold 3.83 electrons, and dxy + dx²−y² − (dxz + dyz)/2 − dz² is −0.45, with z along the axis of Vzz. These counts move charge from anions to cations, so they compare only between sites with like neighbours, and to about 0.03 electron. A positive imbalance makes Vzz more positive, but uneven p orbitals, which aren't counted, often outweigh it.", "At Ru, Si1, Si2 and Si3, a coarser mesh of k-points may change the gradient by up to a quarter, or by 0.04 × 10²¹ V/m² where it is small."]}, "run_times": {"this_property": ["r²SCAN single point with electric field gradients, 2 runs (16 atoms, spin-polarised): 33 s (432 k-points) and 55 s (972 k-points) on 16 vCPUs (AMD EPYC).", "r²SCAN single point (16 atoms, 432 k-points, spin-polarised): 36 s on 16 vCPUs (AMD EPYC).", "Together these used 33 vCPU-minutes."]}}